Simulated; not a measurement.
{"material": "amorphous Ti₀.₉Sc₀.₁O₁.₉₅ on monolayer WSe₂", "family": "amorphous insulators on monolayer channels", "design": {"channel": "WSe2", "host": "Ti", "guest": "Sc", "share": 0.1, "nitrogen": 0}, "what": "one periodic stack of amorphous Ti₀.₉Sc₀.₁O₁.₉₅ and monolayer WSe₂, with two interfaces", "formula": "Sc4Ti38W12H8O86Se24", "method": "A stack is periodic, with one perfect trigonal prismatic sheet of 12 formula units between the two faces of a film of the insulator. The film was melted and quenched alone by the learned potential PET-MAD, with every mass set to 25 u, and four hydrogens on each face, which extra anions balance (two H₂O in an oxide). Restraints kept it within 21 Å, the anions apart, and each hydrogen on an anion near its face. That potential, with D3's dispersion, laid the sheet on the film and set the stack's height. Then r²SCAN+rVV10 relaxed its atoms for up to about eight steps at Γ, and r²SCAN at one other k-point lined up the sheet and the film's middle by the potentials at their atoms. The insulator's edges are medians over 6 cells of the glass alone, which PET-MAD quenched and r²SCAN relaxed. They are from PBE0 with 1/ε∞ of exact exchange, in one snapshot of PET-MAD's zero-point and 300 K vibrations. The sheet is cut from the 2H crystal, as r²SCAN+rVV10 relaxes that. Its edges are the free sheet's in HSE06, each moved as spin–orbit coupling moves r²SCAN's. The code is our DFT code, but for the crystal, the spin–orbit shifts and the glass's ε∞, which are VASP's.", "check_against_measurements": {"summary": "This method failed its check, against 20 barriers for holes by photoemission on MoS₂ and WS₂ of one or more layers. A change of insulator was 1.31 eV off (root mean square), where 0.5 was allowed and predicting no change gives 1.28. The values were 1.0 eV off, and the worst, one each of TiO₂ and ZnO, 2.5 eV. Three changes of channel on silica were 0.95 eV off, against 0.57. Six conduction edges by internal photoemission were from 0.4 eV too low to 1.4 eV too high. These figures are from before hydrogen was tethered to the anions in the melt. The channel's gap, which the barrier for electrons subtracts, is unchecked, as are the density, the permittivity and the bonds.", "properties": {}}, "caveats": ["The barriers rest on the dipoles of the film's faces, which the potential and the assumed amount of hydrogen set, and the standard errors leave that out. The potential feels no long-range field, and nothing keeps a film unpolarised. So a stack's barriers are for the film's middle, between faces whose own can differ by 2 eV. An insulator that is grown on a sheet may meet it quite differently, and its screening of the sheet's gap isn't included.", "A stack has a gap if r²SCAN gives it over 0.3 eV at its one k-point. The others are averaged in, and the mean is unsound if they are the majority.", "By our own rule, a cell is partly crystallised if its cations' strongest Bragg peak is over half a perfect crystal's. Glassy ones have 0.15 to 0.4 of it, and some lie between.", "The hybrid's gaps of these glasses can miss those of real films by about 2 eV either way. Silica's is 9.9 eV against a measured 8.9 (Afanas'ev and Stesmans, 2000).", "The quick quench leaves defects in some films, such as molecules of water, or silicon with under four anions."], "this_stack": {"electron_barrier_ev": -0.636, "hole_barrier_ev": 3.638, "r2scan_gap_at_one_k_point_ev": 0.766}, "mean_of_all_stacks": {"electron_barrier_ev": -0.298, "hole_barrier_ev": 3.301, "percent_with_a_gap": 100.0}, "partly_crystallised": false, "strongest_bragg_peak_of_the_cations": 0.358, "closest_pair_across_without_hydrogen": {"atoms": "Se–O", "angstrom": 2.89}, "hydrogens_on_no_anion": 0, "quench_ps": 14.4, "structure_from_learned_potential": {"lattice_angstrom": [[11.424, 0.0, 0.0], [-5.712, 9.894, 0.0], [0.0, 0.0, 25.047]], "sites_fractional": [["W", 0.1955, 0.6851, 0.0553], ["Se", 0.8628, 0.352, 0.9892], ["Se", 0.8626, 0.3522, 0.1223], ["W", 0.3641, 0.0202, 0.0554], ["Se", 0.0282, 0.6844, 0.989], ["Se", 0.0289, 0.6853, 0.1219], ["W", 0.1964, 0.1857, 0.0552], ["Se", 0.8619, 0.8514, 0.9886], ["Se", 0.8615, 0.8508, 0.1213], ["W", 0.3628, 0.5185, 0.0552], ["Se", 0.0288, 0.1852, 0.989], ["Se", 0.0295, 0.1846, 0.1214], ["W", 0.53, 0.8526, 0.0557], ["Se", 0.1952, 0.517, 0.9897], ["Se", 0.1969, 0.5195, 0.1212], ["W", 0.5289, 0.3518, 0.0553], ["Se", 0.1957, 0.0186, 0.9892], ["Se", 0.1963, 0.0183, 0.1208], ["W", 0.6949, 0.6847, 0.0549], ["Se", 0.3624, 0.3521, 0.9886], ["Se", 0.3622, 0.352, 0.1218], ["W", 0.8618, 0.0179, 0.0553], ["Se", 0.5283, 0.6856, 0.9886], ["Se", 0.5292, 0.6852, 0.1218], ["W", 0.6958, 0.1856, 0.0557], ["Se", 0.364, 0.8536, 0.9899], ["Se", 0.3622, 0.8521, 0.1219], ["W", 0.8618, 0.5183, 0.0556], ["Se", 0.5299, 0.1858, 0.9886], ["Se", 0.5294, 0.1859, 0.1222], ["W", 0.0281, 0.8509, 0.0552], ["Se", 0.6953, 0.5179, 0.9889], ["Se", 0.6953, 0.5188, 0.1218], ["W", 0.0289, 0.3517, 0.0558], ["Se", 0.6959, 0.0189, 0.9891], ["Se", 0.6963, 0.019, 0.1221], ["O", 0.9508, 0.4092, 0.4338], ["Ti", 0.3635, 0.8795, 0.6424], ["O", 0.3404, 0.9781, 0.5869], ["Ti", 0.4265, 0.4451, 0.3831], ["O", 0.9659, 0.9913, 0.6392], ["O", 0.2081, 0.6926, 0.3526], ["Ti", 0.2838, 0.8065, 0.8486], ["O", 0.0509, 0.755, 0.2732], ["Ti", 0.643, 0.6359, 0.5429], ["Ti", 0.8793, 0.3079, 0.3724], ["O", 0.2179, 0.7587, 0.6732], ["O", 0.0016, 0.7748, 0.8001], ["Ti", 0.9311, 0.824, 0.6267], ["O", 0.4062, 0.6048, 0.8461], ["Sc", 0.7846, 0.355, 0.4914], ["O", 0.1592, 0.7923, 0.4898], ["Ti", 0.5139, 0.7528, 0.8065], ["Ti", 0.0444, 0.1529, 0.8017], ["O", 0.2271, 0.9397, 0.7622], ["Ti", 0.8008, 0.0839, 0.4963], ["O", 0.9569, 0.5237, 0.7575], ["O", 0.2717, 0.3399, 0.6818], ["O", 0.9844, 0.2318, 0.628], ["Ti", 0.8627, 0.5428, 0.8242], ["Ti", 0.3147, 0.9415, 0.5094], ["O", 0.6126, 0.5257, 0.3685], ["Ti", 0.3592, 0.5037, 0.7232], ["O", 0.4603, 0.567, 0.6584], ["O", 0.2014, 0.2174, 0.5936], ["O", 0.0008, 0.0268, 0.3391], ["O", 0.2187, 0.6836, 0.9005], ["O", 0.4962, 0.8746, 0.403], ["O", 0.4499, 0.2137, 0.7647], ["O", 0.7129, 0.2194, 0.6451], ["O", 0.0315, 0.3024, 0.8168], ["Ti", 0.9785, 0.7667, 0.5173], ["O", 0.1276, 0.4807, 0.527], ["O", 0.4559, 0.3435, 0.8551], ["Ti", 0.6568, 0.3423, 0.6215], ["Ti", 0.0852, 0.7525, 0.3429], ["O", 0.7592, 0.6137, 0.7705], ["O", 0.6848, 0.799, 0.8206], ["O", 0.7835, 0.8133, 0.3898], ["Ti", 0.3868, 0.4081, 0.6178], ["O", 0.7979, 0.5106, 0.6349], ["O", 0.205, 0.492, 0.7482], ["Ti", 0.0534, 0.2968, 0.5528], ["O", 0.0322, 0.1417, 0.7309], ["O", 0.4958, 0.6637, 0.5087], ["O", 0.1791, 0.9274, 0.3658], ["O", 0.6684, 0.3255, 0.5533], ["Ti", 0.5963, 0.7741, 0.6642], ["O", 0.4227, 0.8687, 0.5178], ["O", 0.4686, 0.8103, 0.6212], ["O", 0.6815, 0.8955, 0.488], ["O", 0.346, 0.2533, 0.3621], ["O", 0.4621, 0.0897, 0.354], ["Ti", 0.9359, 0.9615, 0.4075], ["Ti", 0.7716, 0.5934, 0.6938], ["Ti", 0.1306, 0.9577, 0.8208], ["O", 0.7343, 0.7219, 0.6704], ["O", 0.4431, 0.0191, 0.6901], ["O", 0.1451, 0.1192, 0.4217], ["Ti", 0.7538, 0.5629, 0.4114], ["Ti", 0.0166, 0.3161, 0.2776], ["Ti", 0.9491, 0.0328, 0.2691], ["O", 0.6864, 0.1436, 0.4672], ["O", 0.8836, 0.0753, 0.4337], ["O", 0.917, 0.585, 0.4994], ["O", 0.6999, 0.6343, 0.4708], ["Ti", 0.3446, 0.0816, 0.7209], ["Ti", 0.3541, 0.7042, 0.3874], ["O", 0.9591, 0.9652, 0.8277], ["O", 0.6212, 0.4143, 0.7042], ["O", 0.0507, 0.9839, 0.2263], ["O", 0.1368, 0.232, 0.2801], ["O", 0.4454, 0.2568, 0.6208], ["O", 0.5585, 0.4856, 0.5792], ["O", 0.7053, 0.961, 0.6728], ["O", 0.2779, 0.6167, 0.4496], ["O", 0.4693, 0.6417, 0.3747], ["O", 0.1198, 0.4626, 0.2354], ["O", 0.1995, 0.151, 0.8159], ["O", 0.1967, 0.6869, 0.7957], ["Ti", 0.2888, 0.1138, 0.5997], ["O", 0.2243, 0.9284, 0.8701], ["Ti", 0.3061, 0.498, 0.499], ["O", 0.9145, 0.3889, 0.3087], ["O", 0.3121, 0.4695, 0.5713], ["O", 0.4572, 0.4693, 0.7699], ["O", 0.4618, 0.869, 0.8341], ["Sc", 0.0971, 0.731, 0.7353], ["Ti", 0.0723, 0.4803, 0.7946], ["O", 0.4924, 0.7208, 0.7326], ["Ti", 0.827, 0.7659, 0.82], ["Ti", 0.5552, 0.8418, 0.5462], ["O", 0.9839, 0.5062, 0.8565], ["O", 0.6987, 0.0255, 0.5685], ["Ti", 0.1603, 0.2333, 0.3519], ["Ti", 0.7811, 0.1135, 0.6306], ["O", 0.2579, 0.4153, 0.361], ["Ti", 0.3243, 0.0853, 0.3874], ["O", 0.068, 0.8542, 0.5803], ["O", 0.9322, 0.6583, 0.3832], ["O", 0.987, 0.9056, 0.4743], ["O", 0.2174, 0.0731, 0.67], ["Sc", 0.0838, 0.5787, 0.4718], ["Ti", 0.567, 0.0614, 0.4047], ["Sc", 0.6177, 0.7415, 0.4324], ["O", 0.6384, 0.7647, 0.5893], ["O", 0.1754, 0.3023, 0.4959], ["O", 0.7114, 0.3954, 0.4252], ["Ti", 0.1216, 0.1163, 0.4938], ["O", 0.7911, 0.8765, 0.2706], ["O", 0.8199, 0.6559, 0.8706], ["O", 0.3995, 0.0505, 0.4494], ["O", 0.7163, 0.1491, 0.3652], ["O", 0.251, 0.0815, 0.5223], ["O", 0.9712, 0.1046, 0.5314], ["O", 0.9013, 0.1592, 0.2451], ["O", 0.889, 0.2681, 0.5324], ["O", 0.8284, 0.7266, 0.5639], ["Ti", 0.5685, 0.3932, 0.775], ["O", 0.702, 0.393, 0.8202], ["Ti", 0.0928, 0.165, 0.6617], ["O", 0.0044, 0.26, 0.3545], ["O", 0.4074, 0.4474, 0.4533], ["O", 0.9604, 0.7401, 0.6854], ["H", 0.7554, 0.815, 0.3005], ["H", 0.1434, 0.0555, 0.2244], ["H", 0.0449, 0.8254, 0.2532], ["H", 0.1145, 0.543, 0.2417], ["H", 0.4904, 0.3005, 0.8783], ["H", 0.419, 0.5273, 0.8439], ["H", 0.3643, 0.2734, 0.8447], ["H", 0.126, 0.6102, 0.8921]]}, "structure_after_r2scan": {"lattice_angstrom": [[11.424, 0.0, 0.0], [-5.712, 9.894, 0.0], [0.0, 0.0, 25.047]], "sites_fractional": [["W", 0.2222, 0.6891, 0.0574], ["Se", 0.8896, 0.356, 0.9913], ["Se", 0.8885, 0.355, 0.1248], ["W", 0.3905, 0.0233, 0.0577], ["Se", 0.0536, 0.6888, 0.9918], ["Se", 0.0558, 0.689, 0.1247], ["W", 0.2223, 0.1897, 0.058], ["Se", 0.8891, 0.8558, 0.9907], ["Se", 0.8864, 0.8539, 0.124], ["W", 0.3901, 0.5227, 0.0575], ["Se", 0.0557, 0.1893, 0.9911], ["Se", 0.0554, 0.1886, 0.1247], ["W", 0.5563, 0.8557, 0.0573], ["Se", 0.222, 0.5204, 0.9917], ["Se", 0.2243, 0.5237, 0.1238], ["W", 0.5556, 0.3551, 0.0579], ["Se", 0.2221, 0.0229, 0.9916], ["Se", 0.2238, 0.0229, 0.1237], ["W", 0.7216, 0.6884, 0.0571], ["Se", 0.389, 0.3552, 0.9912], ["Se", 0.3893, 0.3562, 0.1246], ["W", 0.8888, 0.022, 0.0576], ["Se", 0.5556, 0.689, 0.9902], ["Se", 0.5562, 0.6894, 0.1242], ["W", 0.7225, 0.189, 0.0577], ["Se", 0.3897, 0.8567, 0.9912], ["Se", 0.3895, 0.8555, 0.1241], ["W", 0.8883, 0.5218, 0.0582], ["Se", 0.5562, 0.1894, 0.9908], ["Se", 0.5564, 0.1891, 0.1247], ["W", 0.0546, 0.8554, 0.058], ["Se", 0.722, 0.5209, 0.9911], ["Se", 0.7217, 0.5226, 0.1245], ["W", 0.0556, 0.3553, 0.0583], ["Se", 0.7228, 0.0227, 0.9907], ["Se", 0.722, 0.0219, 0.1243], ["O", 0.9327, 0.4074, 0.428], ["Ti", 0.3579, 0.8819, 0.642], ["O", 0.3302, 0.979, 0.5871], ["Ti", 0.4163, 0.4495, 0.3795], ["O", 0.9647, 0.9865, 0.6371], ["O", 0.1725, 0.6744, 0.3645], ["Ti", 0.2815, 0.8036, 0.8513], ["O", 0.0393, 0.7456, 0.2763], ["Ti", 0.6314, 0.6381, 0.5415], ["Ti", 0.8717, 0.2903, 0.3708], ["O", 0.2134, 0.7599, 0.673], ["O", 0.9953, 0.7767, 0.7981], ["Ti", 0.9226, 0.8164, 0.6249], ["O", 0.395, 0.5984, 0.8394], ["Sc", 0.7808, 0.3609, 0.4923], ["O", 0.1518, 0.7944, 0.4851], ["Ti", 0.5096, 0.7538, 0.8055], ["Ti", 0.0381, 0.1521, 0.8014], ["O", 0.2198, 0.9415, 0.7605], ["Ti", 0.7994, 0.0909, 0.4979], ["O", 0.9537, 0.5242, 0.7574], ["O", 0.2618, 0.34, 0.681], ["O", 0.9812, 0.2303, 0.6273], ["Ti", 0.8566, 0.5415, 0.8246], ["Ti", 0.3038, 0.9403, 0.5091], ["O", 0.6023, 0.5277, 0.365], ["Ti", 0.3539, 0.5074, 0.7218], ["O", 0.4477, 0.568, 0.6552], ["O", 0.1991, 0.2202, 0.5927], ["O", 0.9947, 0.0206, 0.3402], ["O", 0.2212, 0.678, 0.9017], ["O", 0.4865, 0.8731, 0.4045], ["O", 0.443, 0.2144, 0.7657], ["O", 0.7156, 0.2214, 0.6474], ["O", 0.0276, 0.3024, 0.8152], ["Ti", 0.9698, 0.7611, 0.5157], ["O", 0.118, 0.481, 0.5144], ["O", 0.4513, 0.3596, 0.8532], ["Ti", 0.6525, 0.3382, 0.6239], ["Ti", 0.0706, 0.7537, 0.346], ["O", 0.7548, 0.6109, 0.7702], ["O", 0.679, 0.7962, 0.8191], ["O", 0.7648, 0.82, 0.3899], ["Ti", 0.3681, 0.4091, 0.6154], ["O", 0.7873, 0.5117, 0.6322], ["O", 0.201, 0.4978, 0.7469], ["Ti", 0.0568, 0.3033, 0.5514], ["O", 0.0241, 0.137, 0.7299], ["O", 0.4826, 0.6667, 0.5114], ["O", 0.1812, 0.9299, 0.365], ["O", 0.6618, 0.322, 0.5554], ["Ti", 0.5922, 0.7762, 0.6642], ["O", 0.4158, 0.8727, 0.5197], ["O", 0.4672, 0.8163, 0.6216], ["O", 0.6715, 0.9007, 0.4875], ["O", 0.342, 0.2543, 0.3619], ["O", 0.4644, 0.0982, 0.3568], ["Ti", 0.924, 0.9589, 0.4077], ["Ti", 0.7654, 0.5911, 0.6939], ["Ti", 0.1267, 0.9585, 0.8204], ["O", 0.7244, 0.7165, 0.6699], ["O", 0.4386, 0.022, 0.6894], ["O", 0.1437, 0.1173, 0.4213], ["Ti", 0.7351, 0.5627, 0.4115], ["Ti", 0.0043, 0.2991, 0.2751], ["Ti", 0.9455, 0.0172, 0.2676], ["O", 0.6843, 0.1498, 0.4668], ["O", 0.8849, 0.0818, 0.4358], ["O", 0.915, 0.5823, 0.4983], ["O", 0.685, 0.64, 0.4691], ["Ti", 0.34, 0.0843, 0.7208], ["Ti", 0.3439, 0.7085, 0.3848], ["O", 0.9543, 0.9651, 0.8273], ["O", 0.6242, 0.4081, 0.7049], ["O", 0.0505, 0.9657, 0.2292], ["O", 0.1274, 0.2174, 0.2776], ["O", 0.444, 0.2632, 0.622], ["O", 0.527, 0.4812, 0.5711], ["O", 0.7057, 0.9609, 0.6731], ["O", 0.2812, 0.6263, 0.4477], ["O", 0.4564, 0.6448, 0.3708], ["O", 0.1002, 0.4439, 0.2321], ["O", 0.1936, 0.1513, 0.8146], ["O", 0.192, 0.6905, 0.7968], ["Ti", 0.2894, 0.1205, 0.5998], ["O", 0.217, 0.9229, 0.8688], ["Ti", 0.2949, 0.5026, 0.4983], ["O", 0.8956, 0.3644, 0.3068], ["O", 0.2727, 0.4624, 0.5732], ["O", 0.458, 0.4712, 0.7637], ["O", 0.4591, 0.8687, 0.8335], ["Sc", 0.0925, 0.7314, 0.7356], ["Ti", 0.0687, 0.4825, 0.7955], ["O", 0.4887, 0.7226, 0.7308], ["Ti", 0.8238, 0.7667, 0.8198], ["Ti", 0.5503, 0.8469, 0.5466], ["O", 0.9795, 0.5066, 0.8561], ["O", 0.6982, 0.0305, 0.569], ["Ti", 0.1571, 0.2261, 0.3482], ["Ti", 0.7816, 0.1146, 0.6316], ["O", 0.2508, 0.4116, 0.3533], ["Ti", 0.3216, 0.0886, 0.3885], ["O", 0.058, 0.838, 0.5791], ["O", 0.9198, 0.6679, 0.388], ["O", 0.9761, 0.9039, 0.4742], ["O", 0.2149, 0.0771, 0.6693], ["Sc", 0.077, 0.5843, 0.4575], ["Ti", 0.5642, 0.0622, 0.4064], ["Sc", 0.5988, 0.7467, 0.4318], ["O", 0.6368, 0.7701, 0.5886], ["O", 0.1742, 0.3023, 0.4952], ["O", 0.6894, 0.3994, 0.4318], ["Ti", 0.1137, 0.1145, 0.4925], ["O", 0.7915, 0.8591, 0.2738], ["O", 0.8151, 0.6552, 0.8698], ["O", 0.3923, 0.0524, 0.451], ["O", 0.7082, 0.1293, 0.3648], ["O", 0.2396, 0.0783, 0.5232], ["O", 0.9685, 0.1098, 0.5327], ["O", 0.8896, 0.1376, 0.2457], ["O", 0.8883, 0.2732, 0.531], ["O", 0.8186, 0.7213, 0.5618], ["Ti", 0.5662, 0.3934, 0.775], ["O", 0.6963, 0.3909, 0.8207], ["Ti", 0.0877, 0.1631, 0.6618], ["O", 0.0028, 0.2529, 0.3536], ["O", 0.398, 0.4602, 0.4492], ["O", 0.9525, 0.7351, 0.6846], ["H", 0.7461, 0.8053, 0.305], ["H", 0.1343, 0.0344, 0.2135], ["H", 0.0432, 0.8188, 0.254], ["H", 0.0905, 0.5231, 0.2331], ["H", 0.483, 0.3281, 0.8826], ["H", 0.4165, 0.5276, 0.8463], ["H", 0.3603, 0.2856, 0.8443], ["H", 0.1262, 0.607, 0.8975]]}, "definitions": "The barrier for holes is the channel's valence edge less the insulator's, and that for electrons is the insulator's conduction edge less the channel's. By our own rule, the glass's valence edge passes over one filled level for every 20 anions, which in oxides usually puts it 0.2 to 0.7 eV under the highest, and with nitrogen can put it further. Its conduction edge passes over up to as many empty levels that are spread over fewer than ten atoms.", "run_times": ["r²SCAN and HSE06 on the channel in our DFT code, 2 runs (3 to 12 atoms): 24 to 45 s each on 16 vCPUs (AMD EPYC, Intel Xeon).", "melt, quench and vibrations of the glass with PET-MAD, 6 runs (106 atoms): 1,578 to 1,669 s each on 4 vCPUs (AMD EPYC).", "r²SCAN relaxation of the glass in our DFT code, 6 runs (106 atoms): 140 to 824 s each on 16 vCPUs (AMD EPYC, Intel Xeon).", "levels of the glass in our DFT code, once with HSE06 and twice with dielectric-dependent PBE0, 6 runs (106 atoms): 296 to 1,146 s each on 16 vCPUs (AMD EPYC, Intel Xeon).", "melt and quench of the film with PET-MAD, 16 runs (136 atoms): 1,655 to 2,268 s each on 4 vCPUs (AMD EPYC).", "relaxation of the sheet on the film with PET-MAD and D3, 16 runs (172 atoms): 374 to 688 s each on 4 vCPUs (AMD EPYC, Intel Xeon).", "r²SCAN+rVV10 relaxation of the stack in our DFT code, 16 runs (172 atoms): 77 to 213 s each on 16 vCPUs (AMD EPYC, Intel Xeon)."]}